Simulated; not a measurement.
{"material": "P4₂/mnm TiO₂(110), distorted by relaxation, on phosphorene", "what": "A dielectric film's permittivity, and the inverse capacitance of its ideal interface, calculated in r²SCAN+rVV10", "check_against_measurements": "The interface capacitance from this method failed its check against measurements, so it is only an ideal, abrupt interface's and shouldn't be taken for a real device's. On six measured capacitors it did worse than guessing, being about 60 m²/F too low for two of amorphous Al₂O₃, for which sapphire stood in, and from 7 too low to 9 too high for the others. The permittivities were far better than guessing, but also missed the bars that were set beforehand: the static one through a few crystals with soft modes, and the electronic one narrowly.", "cell": {"method": "Both lattices are from r²SCAN+rVV10 in VASP, and the channel is strained to fit the film. This is the pair's smallest fit, whose faces needn't be those that would grow. The learned potential PET-MAD, with D3's dispersion, relaxed 32 placings and chose the endings and how the two lie, on a thicker channel that was then cut to one layer. r²SCAN+rVV10 in our DFT code then relaxed the stack to 0.01 eV/Å, within any symmetry that it nearly had, and with the channel's furthest plane of atoms held where that potential left it. The DFT runs have no spin. It wasn't searched for unstable modes, and nothing tests whether the two would react.", "film": {"bulk_lattice_lengths_A": [4.587, 4.587, 2.957], "atoms": 126, "thickness_between_outer_atoms_A": 22.6, "plane_at_the_interface_before_relaxing": "3 O"}, "channel": {"bulk_lattice_lengths_A": [3.287, 10.659, 4.484], "atoms": 16, "thickness_between_outer_atoms_A": 2.6, "plane_at_the_interface_before_relaxing": "8 P", "strain_in_the_plane": "−1.1% and −1.3%"}, "shortest_distance_across": "1.54 Å, from the channel's P to the film's O"}, "warnings": ["The film meets the channel with a bare cut of its crystal, whose atoms lack neighbours. A real, passivated face may lie further off, and each Å of vacuum adds 11.3 m²/F.", "Some of these results are doubtful; see the notes after them."], "with_frozen_ions": {"method": "r²SCAN+rVV10, with electrons and then holes drawn in by a charged sheet over the film. The ions are frozen.", "program": "our DFT code", "no_value": "The gate changed the filling of the film's own levels by more than our limit, which is 2% of the added carriers, with both electrons and holes. That says nothing of a real stack's leakage, since this functional's gaps are too narrow and the levels may belong to the film's cut faces."}, "bulk_crystal": {"method": "The dielectric response of the film's bulk crystal in r²SCAN+rVV10, along the film's normal, at 0 K and in a fixed cell", "program": "our DFT code", "known_error": "Against measurements, the electronic value was 5% too high on average (41 crystals). The static one was a median of 5% off (43), but up to 60% too high where a mode is soft, and over three times too high in rutile.", "warnings": ["Some of these results are doubtful; see the notes after them."], "pressure_at_this_lattice_GPa": -1.0, "static_permittivity": 311.0, "electronic_permittivity": 6.61, "notes_on_the_results": {"warnings": ["The static dielectric tensor may be off by 0.2% because a polar mode is soft. Rerun with .accuracy('high') and without any SCF tolerance, then compare the two tensors."]}}, "structure": {"about": "As relaxed above. The first 126 atoms are the film's.", "cell_in_the_plane_A": [[0.0, 6.488], [-8.872, 0.0]], "symbols": "O Ti Ti O O O O Ti Ti O O O O Ti Ti O O O O Ti Ti O O O O Ti Ti O O O O Ti Ti O O O O Ti Ti O O O O Ti Ti O O O O Ti Ti O O O O Ti Ti O O O O Ti Ti O O O O Ti Ti O O O O Ti Ti O O O O Ti Ti O O O O Ti Ti O O O O Ti Ti O O O O Ti Ti O O O O Ti Ti O O O O Ti Ti O O O O Ti Ti O O O O Ti Ti O O O P P P P P P P P P P P P P P P P", "positions_A": "-5.96 3.24 32.62; -5.96 0.00 31.12; -4.48 3.24 31.56; -4.48 5.27 31.46; -4.48 1.22 31.46; -5.96 3.24 30.08; -5.96 6.49 29.33; -5.96 3.24 28.25; -4.48 6.49 27.94; -4.48 1.96 28.08; -4.48 4.53 28.08; -5.96 0.00 26.77; -5.96 3.24 26.07; -5.96 0.00 24.72; -4.48 3.24 24.89; -4.48 5.22 24.79; -4.48 1.26 24.79; -5.96 3.24 23.52; -5.96 0.00 22.80; -5.96 3.24 21.64; -4.48 0.00 21.52; -4.48 1.97 21.53; -4.48 4.52 21.53; -5.96 0.00 20.25; -5.97 3.24 19.53; -5.96 0.00 18.33; -4.48 3.24 18.35; -4.49 5.22 18.26; -4.49 1.27 18.26; -5.97 3.24 16.98; -5.97 0.00 16.28; -5.96 3.24 15.10; -4.49 0.00 15.11; -4.49 1.96 15.00; -4.49 4.53 15.00; -5.96 0.00 13.71; -5.96 3.24 13.03; -5.96 6.49 11.92; -4.51 3.24 11.56; -4.49 5.26 11.60; -4.49 1.23 11.60; -6.00 3.24 10.54; -3.00 3.24 32.62; -3.00 0.00 31.12; -1.53 3.24 31.56; -1.53 5.27 31.46; -1.53 1.22 31.46; -3.01 3.24 30.08; -3.01 6.49 29.33; -3.01 3.24 28.25; -1.53 6.49 27.94; -1.53 1.96 28.08; -1.53 4.53 28.08; -3.01 0.00 26.77; -3.01 3.24 26.07; -3.01 0.00 24.72; -1.53 3.24 24.89; -1.53 5.22 24.79; -1.53 1.26 24.79; -3.01 3.24 23.52; -3.01 0.00 22.80; -3.01 3.24 21.64; -1.53 0.00 21.52; -1.53 1.97 21.53; -1.53 4.52 21.53; -3.01 0.00 20.25; -3.00 3.24 19.53; -3.01 0.00 18.33; -1.52 3.24 18.31; -1.53 5.22 18.26; -1.53 1.27 18.26; -3.00 3.24 16.98; -3.00 0.00 16.29; -3.01 3.24 15.09; -1.53 0.00 15.10; -1.52 1.96 14.98; -1.52 4.53 14.98; -3.01 0.00 13.71; -3.00 3.24 13.02; -3.01 6.49 11.92; -1.67 3.24 11.81; -1.53 5.24 11.59; -1.53 1.24 11.59; -3.00 3.24 10.52; -8.92 3.24 32.62; -8.92 0.00 31.12; -7.44 3.24 31.56; -7.44 5.27 31.46; -7.44 1.22 31.46; -8.92 3.24 30.08; -0.05 6.49 29.33; -8.92 3.24 28.25; -7.44 6.49 27.94; -7.44 1.96 28.08; -7.44 4.53 28.08; -0.05 0.00 26.77; -0.05 3.24 26.07; -0.05 0.00 24.72; -7.44 3.24 24.89; -7.44 5.22 24.79; -7.44 1.26 24.79; -0.05 3.24 23.52; -0.05 0.00 22.80; -0.05 3.24 21.64; -7.44 0.00 21.52; -7.44 1.97 21.53; -7.44 4.52 21.53; -0.05 0.00 20.24; -0.05 3.24 19.52; -0.05 0.00 18.33; -7.45 3.24 18.32; -7.44 5.22 18.26; -7.44 1.27 18.26; -0.05 3.24 16.96; -0.05 0.00 16.28; -0.05 3.24 15.04; -7.45 0.00 15.10; -7.45 1.96 14.98; -7.45 4.53 14.98; -0.05 6.49 13.71; -0.06 3.24 12.90; -0.06 6.49 11.91; -7.32 3.24 11.85; -7.45 5.24 11.60; -7.45 1.24 11.60; -8.85 3.24 10.01; -4.87 6.49 6.09; -6.36 4.86 6.16; -4.09 6.49 8.19; -2.61 4.88 8.20; -0.26 6.49 6.22; -1.73 4.86 6.15; -8.46 6.49 8.38; -6.88 4.96 8.38; -4.87 3.24 6.00; -6.36 1.63 6.16; -4.07 3.24 8.08; -2.61 1.60 8.20; -0.30 3.24 6.50; -1.73 1.62 6.15; -8.26 3.24 8.59; -6.88 1.53 8.38"}, "notes_on_the_results": {"warnings": ["In the film's middle, bonds have changed by 0.04 Å rms and the spacing by +0.5%. So it is no longer quite the named crystal."]}, "run_times": ["structure search with the learned potential PET-MAD and D3 (158 atoms): 396 s on 16 vCPUs (AMD EPYC).", "r²SCAN+rVV10 relaxation of the stack in our DFT code (142 atoms): 800 s on 16 vCPUs (AMD EPYC).", "r²SCAN+rVV10 gating of the stack with frozen ions in our DFT code, 2 runs (142 atoms): 520 to 548 s each on 16 vCPUs (AMD EPYC).", "r²SCAN+rVV10 dielectric response of the bulk crystal in our DFT code (6 atoms): 30 s on 16 vCPUs (Intel Xeon)."]}